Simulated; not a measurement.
{"film": "amorphous Ga–Zn oxide (Ga:Zn = 2:1)", "defect": "an oxygen vacancy", "method": "Plane-wave PAW DFT in VASP 6.6.1, with the potentials In_d, Ga_d_GW, Zn, O and H, at 450 eV, in a periodic amorphous cell of about 72 metal atoms, made self-consistent at the one k-point (¼, ¼, ¼). Each run begins with a rough one in PBEsol, which in a charged cell gives a BRMIX warning, as it starts from neutral atoms. Every run is a single point at a structure that r²SCAN relaxed in our DFT code, in a cell that a learned potential had quenched. A defect's structure is a minimum from a search about one site. It needn't be the lowest there, nor its charge the stable one. The cell has one defect for about 100 O, and a uniform background cancels any charge. Its O are matched to the perfect film's by the least movement, which also names any vacant site, and a distance from the defect is from the nearest of that site and its H. r²SCAN and LAK are meta-GGAs, and HSE06 is a screened hybrid. A hyperfine coupling, as ESR or ENDOR sees it, is between the cell's one unpaired electron and a nucleus, with the atoms at rest, scalar relativity and no spin–orbit coupling. It has an isotropic (Fermi contact) part and a dipolar one, and its principal values include both. The core's polarisation is included for O, and left out for the metals. The nuclear g-factors are 5.586 for ¹H, −0.758 for ¹⁷O, 1.231 for ¹¹⁵In, 1.344 for ⁶⁹Ga and 0.350 for ⁶⁷Zn, from PySCF's table. An atom's spin is that within its own sphere, so the atoms' spins add up to less than one, and H's small sphere holds only about 37% of a neutral H atom's. The spread is the share of the atoms over which the spin lies, by the participation ratio of their spins' sizes. The pattern's standard deviation is that in field of all the ESR lines together, resolved splittings included, from the couplings of all the cell's In, Ga and H, taken as those isotopes, over all directions, at a g of 2 and in a much greater field. It isn't one line's width, and where one nucleus gives most of it, ESR may see separate lines. In, Ga and Zn count as bonded to O within 2.65, 2.35 and 2.5 Å, and to H within 2.45, 2.2 and 2.25, and H to O within 1.3.", "film's_making": "The film is modelled by 8 cubic, periodic and stoichiometric cells of 168 atoms, with no surface and no hydrogen of their own. A learned potential cooled each from a melt, at 10 K/ps from 1,900 to 700 K, at no pressure. r²SCAN relaxed the cells to zero pressure, though a cube keeps a shear stress of about 1 GPa, and aged them: it put a vacancy (neutral, and +2) or a proton at each O, or a hydride beside each metal atom, relaxed, undid that and relaxed again, and kept any form that was over 0.04 eV lower with no O–O or metal–metal bond. A wider search can still find lower ones. A sputtered or ALD film isn't made so, and its structure may differ.", "known_errors": "Such a form is almost never the stable one, and many sites have none. Of about 2,100, 99% lay over the mean of the two neighbouring charges in HSE06, and a neutral H atom by 1.7 to 3.2 eV. In eight small radicals in r²SCAN, each element's largest principal values were on average within 3% of those of PySCF with all electrons. In another, whose spin lies in a p orbital of O, r²SCAN's isotropic part there was 50% too large, and HSE06's 4%. At a Zn with spin in its d shell, the core's term that is left out can exceed the isotropic coupling. In six defects' cells in r²SCAN, four k-points moved the largest isotropic coupling by at most 3%, though in three the gap closed, so a larger cell, which wasn't tried, might not hold the electron so. LAK's and HSE06's values are at r²SCAN's structure, and would differ at their own. No second code has repeated a film.", "lab_check": "Against the largest principal values at ten nuclei, of interstitial Zn in ZnSe, H in CaF₂, muonium in MgO and the radicals ZnH, GaO and InO, HSE06's median miss was 5%, with eight within 30%, which passes our bars of 15% and three quarters. r²SCAN's was 5%, and LAK's 6%. But the only Ga and In among them, in GaO and InO, were 46 and 68% too small in HSE06, 30 and 44% in r²SCAN, and 10 and 12% in LAK. We found no measured coupling of a vacancy, or in a film.", "series": "Hyperfine couplings: oxygen vacancies in amorphous Ga–Zn oxide (Ga:Zn = 2:1)", "cell": {"name": "cell 8, site 148", "atoms_with_no_defect": "Ga48 Zn24 O96", "side_Å": 12.94, "film's_density_g/cm³": 5.08}, "charge": "+1", "metals_about_the_vacant_site_in_the_perfect_film": "Ga2Zn", "atoms_within_4_Å_of_the_defect_or_described_below,_by_their_numbers_in_this_cell,_xyz_in_Å": "the vacant site: 0.00 0.00 0.00; Ga 32: 0.08 0.47 1.76; Zn 49: 1.64 -0.97 0.00; O 78: 0.87 -0.67 -1.72; Ga 31: -0.75 0.15 -2.09; O 163: -1.48 -0.54 2.01; O 94: -2.28 0.48 -1.06; Ga 40: -2.64 -0.52 0.50; O 81: 1.07 -2.51 0.90; O 124: -1.98 -2.23 -0.37; O 115: -0.15 2.34 1.93; O 158: -0.08 3.19 -0.67; Zn 57: -0.47 -3.26 0.00; O 140: 1.44 0.24 2.96; O 112: 3.37 -0.41 0.49; O 141: -0.60 1.66 -3.08; Ga 28: 1.02 3.35 0.85; O 166: 2.58 2.41 0.74; Zn 62: 2.97 0.92 1.88; Ga 16: 0.55 -2.12 -2.90; O 130: -1.08 -1.28 -3.28; Zn 54: -1.81 3.49 -0.07; Ga 15: 0.34 3.13 -2.44; Ga 44: -2.76 0.00 3.31; Ga 5: 1.70 -4.13 1.42", "electrons": "one more than O²⁻, OH⁻, H⁻ and H₂ need", "spin's_spread": {"r²SCAN": 0.036, "LAK": 0.036, "HSE06": 0.032}, "atom_with_the_most_spin_in_its_sphere": {"r²SCAN": "Ga 32", "LAK": "Ga 32", "HSE06": "Ga 32"}, "nuclei,_which_are_any_H_and_the_atoms_with_the_most_spin_or_contact_density": [{"nucleus": "⁶⁹Ga of atom 32", "neighbours": "O at 1.83, 1.87 and 1.89 Å; nearest metal Zn at 2.75 Å", "from_the_defect_Å": 1.82, "in_the_perfect_film": "O at 1.82, 1.83, 1.86 and 1.87 Å; nearest metal Ga at 2.92 Å", "moved_from_there_Å": 0.18, "spin_in_s,_p_and_d": {"r²SCAN": "0.113 0.116 0.010", "LAK": "0.117 0.116 0.008", "HSE06": "0.118 0.120 0.012"}, "isotropic_coupling_MHz": {"r²SCAN": 2192, "LAK": 2276, "HSE06": 2250}, "principal_values_MHz": {"r²SCAN": [2114, 2118, 2344], "LAK": [2193, 2196, 2437], "HSE06": [2168, 2172, 2409]}}, {"nucleus": "⁶⁷Zn of atom 49", "neighbours": "O at 1.88, 1.88 and 1.91 Å; nearest metal Ga at 2.75 Å", "from_the_defect_Å": 1.91, "in_the_perfect_film": "O at 1.91, 1.91, 1.95 and 2.09 Å; nearest metal Ga at 3.02 Å", "moved_from_there_Å": 0.3, "spin_in_s,_p_and_d": {"r²SCAN": "0.010 0.031 0.025", "LAK": "0.009 0.030 0.025", "HSE06": "0.012 0.033 0.021"}, "isotropic_coupling_MHz": {"r²SCAN": 42.3, "LAK": 34.9, "HSE06": 49.2}, "principal_values_MHz": {"r²SCAN": [32.6, 34.8, 59.3], "LAK": [24.9, 27.0, 52.8], "HSE06": [39.9, 41.6, 66.1]}}, {"nucleus": "¹⁷O of atom 140", "neighbours_(and_how_many_O_each_metal_has)": "Ga at 1.83 Å (4 O), Ga at 1.83 Å (3 O), Zn at 1.99 Å (4 O)", "from_the_defect_Å": 3.3, "in_the_perfect_film": "Ga at 1.82 Å (4 O), Ga at 1.84 Å (4 O), Zn at 1.98 Å (4 O)", "moved_from_there_Å": 0.23, "spin_in_s,_p_and_d": {"r²SCAN": "0.006 0.057 0.000", "LAK": "0.006 0.057 0.000", "HSE06": "0.006 0.055 0.000"}, "isotropic_coupling_MHz": {"r²SCAN": -50.4, "LAK": -52.7, "HSE06": -52.3}, "principal_values_MHz": {"r²SCAN": [-38.7, -39.0, -73.7], "LAK": [-41.6, -42.0, -74.7], "HSE06": [-40.6, -40.9, -75.5]}}, {"nucleus": "¹⁷O of atom 115", "neighbours_(and_how_many_O_each_metal_has)": "Ga at 1.89 Å (4 O), Ga at 1.89 Å (3 O), Zn at 1.97 Å (4 O)", "from_the_defect_Å": 3.04, "in_the_perfect_film": "Ga at 1.87 Å (4 O), Ga at 1.89 Å (4 O), Zn at 1.99 Å (4 O)", "moved_from_there_Å": 0.07, "spin_in_s,_p_and_d": {"r²SCAN": "0.005 0.050 0.000", "LAK": "0.005 0.053 0.000", "HSE06": "0.005 0.048 0.000"}, "isotropic_coupling_MHz": {"r²SCAN": -43.2, "LAK": -44.5, "HSE06": -41.3}, "principal_values_MHz": {"r²SCAN": [-32.7, -32.8, -64.1], "LAK": [-34.3, -34.6, -64.7], "HSE06": [-31.0, -31.3, -61.6]}}, {"nucleus": "⁶⁹Ga of atom 44", "neighbours": "O at 1.88, 1.91, 1.96, 2.01 and 2.04 Å; nearest metal Ga at 2.86 Å", "from_the_defect_Å": 4.31, "in_the_perfect_film": "O at 1.87, 1.90, 1.93, 1.95 and 2.16 Å; nearest metal Ga at 3.00 Å", "moved_from_there_Å": 0.26, "spin_in_s,_p_and_d": {"r²SCAN": "0.005 0.004 0.001", "LAK": "0.005 0.004 0.001", "HSE06": "0.004 0.004 0.001"}, "isotropic_coupling_MHz": {"r²SCAN": 99, "LAK": 89, "HSE06": 83}, "principal_values_MHz": {"r²SCAN": [95, 95, 105], "LAK": [85, 86, 96], "HSE06": [80, 80, 90]}}, {"nucleus": "⁶⁹Ga of atom 5", "neighbours": "O at 1.81, 1.83, 1.90 and 1.99 Å; nearest metal Zn at 2.73 Å", "from_the_defect_Å": 4.68, "in_the_perfect_film": "O at 1.80, 1.83, 1.90 and 1.99 Å; nearest metal Zn at 2.68 Å", "moved_from_there_Å": 0.03, "spin_in_s,_p_and_d": {"r²SCAN": "0.003 0.003 0.001", "LAK": "0.003 0.003 0.001", "HSE06": "0.003 0.003 0.001"}, "isotropic_coupling_MHz": {"r²SCAN": 57.5, "LAK": 54.8, "HSE06": 50.0}, "principal_values_MHz": {"r²SCAN": [55.3, 55.5, 61.7], "LAK": [52.5, 52.7, 59.1], "HSE06": [47.9, 48.1, 54.0]}}], "ESR_pattern's_standard_deviation_mT": {"whole": {"r²SCAN": 87.8, "LAK": 91.1, "HSE06": 90.1}, "without_the_nucleus_that_adds_most": {"r²SCAN": 5.4, "LAK": 4.9, "HSE06": 4.6}}, "run_times": ["r²SCAN single point with spin, and hyperfine couplings, in VASP (167 atoms): 1,059 s on 16 vCPUs (Intel Xeon).", "LAK single point with spin, and hyperfine couplings, in VASP (167 atoms): 1,265 s on 16 vCPUs (Intel Xeon).", "HSE06 single point with spin, and hyperfine couplings, in VASP (167 atoms): 3,799 s on 32 vCPUs (AMD EPYC)."]}